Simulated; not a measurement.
{"formula": "Y2Ni4ZnAs3", "space_group": "P-4m2", "property": "orbital make-up of the electronic states", "method": {"name": "r²SCAN, with Löwdin's projections of the states", "program": "our DFT code", "known_error": "In our tests on 61 crystals, our DFT code and VASP agreed within 0.05 eV on a centre and 1 point on a share nine times in ten, but another choice of orbitals often changes a share by 10 to 60% of itself, and typically moves a centre by 0.1 eV, or by 0.3 for an early metal's d and 0.7 for a metal's p."}, "notes": ["Our DFT code projects the states on free atoms' orbitals, made orthogonal by Löwdin's method, and our own script averages over energy, so counts and shares are approximate.", "A shell's centre is the mean energy of the middle 80% of its filled states, over all its element's atoms, and its marks are the means around their 10% and 90% points. Its count includes its share of the bonds, so a formally empty shell has one too.", "In our tests against measurement (in arXiv:1505.05245 and arXiv:2007.11150), r²SCAN put the d states of Zn and Cd 1.6 to 3.2 eV too high.", "Energies are from the Fermi level, and states are counted down to −12 eV, or −17 for Y 4d, Zn 3d, As 4s and As 4p. A shell may have gaps between its marks, so its centre is a mean and needn't be a level. Weight in a distant band can pull a mark far out, and the centre too.", "Densities of states are of both spins, and are converged to about 5%, except beside narrow peaks and in dips. Those at the Fermi level are averaged over about 0.1 eV, so beside a steep edge they take in its tail.", "The rest of the states lies in shells that aren't named, such as most elements' outer s, or in no orbital, as between the atoms. Most metals' empty p shells aren't projected on, so their neighbours' counts and shares take in part of that weight.", "The d shell of Y is wide enough to take in part of the neighbours' states, so its weight in the filled states and at the Fermi level can be too high."], "values": {"filled_shells": {"Y 4d": {"electrons_per_atom": 2.3, "centre_eV": -2.93, "lower_mark_eV": null, "upper_mark_eV": -0.4}, "Ni 3d": {"electrons_per_atom": 8.9, "centre_eV": -2.06, "lower_mark_eV": -3.8, "upper_mark_eV": -0.8}, "Zn 3d": {"electrons_per_atom": 9.9, "centre_eV": -7.61, "lower_mark_eV": -7.8, "upper_mark_eV": -7.1}, "As 4s": {"electrons_per_atom": 1.6, "centre_eV": -12.28, "lower_mark_eV": -13.0, "upper_mark_eV": -8.6}, "As 4p": {"electrons_per_atom": 3.9, "centre_eV": -4.49, "lower_mark_eV": -6.5, "upper_mark_eV": -1.5}}, "states_at_the_fermi_level_per_eV_per_atom": 0.44, "mean_states_per_eV_per_atom_in_ranges_from_the_fermi_level": {"−1.5 to 0 eV": 0.78, "−0.3 to 0 eV": 0.62, "0 to 0.3 eV": 0.4, "0 to 1.5 eV": 0.32}, "shares_at_the_fermi_level_percent": {"Ni 3d": 47, "Y 4d": 22, "As 4p": 18, "As 4s": 2, "the rest": 12}, "states_at_the_fermi_level_per_eV_per_atom_of_its_element": {"Y 4d": 0.48, "Ni 3d": 0.52, "Zn 3d": 0.013, "As 4s": 0.024, "As 4p": 0.26}}, "structure": {"cell": {"a": 3.996, "c": 9.734}, "sites": [["Y", "2g", 0, 0.5, 0.2466], ["Ni", "1a", 0, 0, 0], ["Ni", "1b", 0.5, 0.5, 0], ["Ni", "2g", 0, 0.5, 0.6315], ["Zn", "1c", 0.5, 0.5, 0.5], ["As", "1d", 0, 0, 0.5], ["As", "2g", 0, 0.5, 0.8667]], "relaxed_in": "r²SCAN", "starting_structure": "a calculated one from the Alexandria database"}, "ground_state": {"method": "r²SCAN", "program": "our DFT code", "energy_above_hull_meV_per_atom": 48, "magnetic_order": "none"}, "notes_on_the_results": {"notes": ["Part of Y 4d lies far down, among the s bands, which pull its lower mark down to −8.9 eV, so that isn't given as a value.", "Within 1.5 eV of the Fermi level the density of states, per eV and atom and averaged over about 0.1 eV, is highest (1.34) at the lower end of that range. Within 1.5 eV of the Fermi level it is lowest (0.18) at +1.20 eV."]}, "run_times": {"this_property": ["Our DFT code, r²SCAN single point with density of states (10 atoms, 324 k-points, 2,023-point k-mesh for the density of states): 32 s on 16 vCPUs (AMD EPYC)."]}}